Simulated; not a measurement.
{"formula": "ScWB4", "space_group": "Immm", "property": "plasma frequency and Fermi velocity", "method": {"name": "r²SCAN", "program": "The DFT code and BoltzTraP2 26.3.1", "known_error": "In our tests on 28 metals, its plasma frequencies missed the measured ones by 13% in the median and were mostly too high, most of all in the magnets Fe and FeSn, at 1.7 and 2.6 times the measured."}, "notes": ["BoltzTraP2 interpolated the bands from 1718 irreducible k-points. The sums over the Fermi surface are at 300 K, without spin–orbit coupling. The plasma frequency is Drude's, unscreened. All electrons are taken to have one mean free path λ, which isn't calculated. Correlations that make electrons heavier are left out."], "structure": {"cell": {"a": 3.08, "b": 5.298, "c": 6.658}, "sites": [["Sc", "2a", 0, 0, 0], ["W", "2c", 0.5, 0.5, 0], ["B", "8l", 0, 0.3357, 0.2516]], "relaxed_in": "r²SCAN", "starting_structure": "a calculated one, made by putting other elements into a structure from the Materials Project or the Crystallography Open Database and relaxing it with the learned potential PET-OMat"}, "values": {"plasma_frequency_eV": 6.0, "rms_fermi_velocity_1e5_m_per_s": 6.77, "resistivity_times_mean_free_path_1e-16_ohm_m2": 9.99, "lowest_plasma_frequency_eV": 5.0, "highest_plasma_frequency_eV": 6.54, "resistivity_times_mean_free_path_along_best_axis_1e-16_ohm_m2": 8.82, "resistivity_times_mean_free_path_along_worst_axis_1e-16_ohm_m2": 13.6}, "ground_state": {"method": "r²SCAN", "program": "dft", "energy_above_hull_meV_per_atom": 58, "magnetic_order": "none"}, "notes_on_the_results": {"notes": ["The plasma frequency is 6.54 eV along b, 6.34 along c and 5.00 along a, with a root mean square of 6.00. On their own k-mesh, these sums have 0.27 states per eV and atom at the Fermi level.", "The resistivity times λ is 8.82 × 10⁻¹⁶ Ω m² along c, 8.82 along b and 13.6 along a, with a harmonic mean of 9.99."]}, "run_times": {"this_property": ["r²SCAN single point with band energies, 3 runs (6 atoms, 864 k-points): from 11 s (bands at 320 k-points) to 18 s (bands at 244 k-points) on 4 vCPUs (AMD EPYC), summing to 41 s.", "r²SCAN single point with band energies, 2 runs (6 atoms, 864 k-points): 7 s (bands at 645 k-points) and 11 s (bands at 1,718 k-points) on 16 vCPUs (AMD EPYC).", "BoltzTraP2, band interpolation and Boltzmann transport, 3 runs (6 atoms): from 14 s (3 bands, 244 irreducible k-points) to 31 s (4 bands, 1,718 irreducible k-points) on 4 vCPUs (AMD EPYC), summing to 61 s.", "Together these used 12 vCPU-minutes."]}}